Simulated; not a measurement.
{"formula": "CuGaO2", "space_group": "R-3m", "property": "surface energy and band edges", "of": {"face": "(0 1 -1 2)", "termination": "O, with CuGa at 0.53 Å beneath it as cut"}, "method": {"name": "r²SCAN on a slab, with HSE06 for the band edges that are marked so", "program": "dft", "known_error": "In our tests on ten faces, ionisation energies were on average 0.4 eV off in HSE06 and 0.8 in r²SCAN, and up to 1.1 and 1.7 too low (MgO), and seven faces' affinities 0.3 and 0.4 eV off on average, and up to 0.9 and 1.2; the surface energy is untested."}, "notes": ["The band edges are the crystal's own, and leave out the face's states in the gap.", "The cut breaks 11.3 Ga–O (1.99 Å) bonds per nm², for the two new faces together.", "The slab is bare and stoichiometric. A learned potential (PET-OMat) chose its cut and starting positions, from which r²SCAN relaxed it, with its middle held. A reconstruction may have been missed.", "The remaining notes are on the crystal's structure and ground state.", "r²SCAN puts Cu's and Ag's filled d levels too high, so such a compound's gap is typically 0.8 to 1.5 eV too narrow, and can close."], "structure": {"cell": {"a": 2.966, "c": 17.148}, "sites": [["Cu", "3a", 0, 0, 0], ["Ga", "3b", 0, 0, 0.5], ["O", "6c", 0, 0, 0.1079]], "relaxed_in": "r²SCAN", "starting_structure": "a calculated one from the Materials Project", "slab": {"atoms": 36, "thickness_A": 22.1, "surface_cell": {"a": 2.97, "b": 5.97, "gamma": 90.0}}}, "values": {"surface_energy_J_per_m2": 0.86, "ionisation_energy_eV": 5.08, "electron_affinity_eV": 3.78, "ionisation_energy_hse06_eV": 5.8, "electron_affinity_hse06_eV": 3.35, "gap_at_face_eV": 1.13, "filled_surface_states_above_valence_top_eV": 0.16, "tensile_surface_stress_averaged_over_directions_N_per_m": 1.6, "outer_atoms_move_out_from_slab_middle_A": {"O": -0.02}}, "ground_state": {"method": "r²SCAN", "program": "dft", "energy_above_hull_meV_per_atom": 0, "magnetic_order": "none"}, "run_times": {"this_property": ["The learned potential PET-OMat, first guess at the structure, which DFT may not use (4 atoms): 10 s on 4 vCPUs (AMD EPYC).", "The learned potential PET-OMat, screening and relaxations of candidate slabs, 3 runs (at most 128 atoms): from 23 s (1 face) to 3.6 min (12 faces) on 16 vCPUs (AMD EPYC), summing to 5.7 min.", "r²SCAN relaxation in a fixed cell, 6 runs (cell with vacuum): from 27 s (28 atoms, 12 k-points, 5 steps) to 2.1 min (80 atoms, 9 k-points, 4 steps) on 16 vCPUs, summing to 6.4 min.", "r²SCAN single point, 6 runs: from 8 s (4 atoms, 280 k-points) to 61 s (24 atoms, 28 k-points, cell with vacuum) on 4 vCPUs (Intel Xeon), summing to 3.1 min.", "r²SCAN single point, 6 runs (cell with vacuum): from 13 s (28 atoms, 30 k-points) to 85 s (44 atoms, 30 k-points) on 16 vCPUs, summing to 3.8 min.", "r²SCAN single point with band energies, 3 runs (cell with vacuum): from 29 s (36 atoms, 28 k-points, bands at 43 k-points) to 3.3 min (80 atoms, 12 k-points, bands at 29 k-points) on 16 vCPUs (AMD EPYC), summing to 4.6 min.", "r²SCAN single point with band energies, 2 runs (4 atoms, bands at 1 k-point): 6 s (196 k-points) and 7 s (432 k-points) on 4 vCPUs (Intel Xeon).", "HSE06 single point with band energies (4 atoms, 432 k-points, bands at 2 k-points): 17 s on 16 vCPUs (AMD EPYC).", "HSE06 single point, 3 runs (cell with vacuum): from 96 s (24 atoms, 15 k-points) to 18 min (56 atoms, 6 k-points) on 16 vCPUs, summing to 22 min.", "Together these used 12 vCPU-hours.", "These runs were for 3 cuts of its faces together."]}}